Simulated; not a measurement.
{"formula": "CaF2", "space_group": "Fm-3m", "property": "the electronic and static permittivities, Born charges and optical vibrations at Γ", "method": {"name": "the dielectric response, starting from the crystal as relaxed in PBE+D3", "program": "our DFT code", "run_in": "PBE+D3", "as_run": ["Our DFT code calculated the response to a field and the vibrations at Γ by perturbation theory in PBE+D3, for the relaxed crystal."], "by_quantity": ["birefringence: PBE+D3, of the electrons alone, at long wavelengths; in size", "refractive index: PBE+D3, of the electrons alone, at long wavelengths"], "in_general": "Perturbation theory gives the electronic permittivity and, except in most magnets, the Born charges. Where it can't take the ground state's functional, another stands in. Harmonic vibrations give the ions' part. Against measurements, r²SCAN's electronic permittivity was typically 5% off (HSE06's 2%), at worst 31% high or 66% low, and the top frequency 3%. Across 120 crystals, r²SCAN's static permittivity was typically 4% off below 20, and 21% above. Our DFT code gives the electrons' response and force constants. A repeat uses VASP. Our own scripts take slopes where runs give only forces or Berry phases, impose symmetry and sum rules, find the modes, and apply Gonze and Lee's formulas."}, "notes": ["Our DFT code calculated the response to a field and the vibrations at Γ by perturbation theory in PBE+D3, for the relaxed crystal."], "values": {"electronic_permittivity": 2.28, "static_permittivity": 8.1, "refractive_index": 1.51, "birefringence": 0, "lowest_optical_vibration_at_Γ_in_cm⁻¹": 243, "highest_vibration_at_Γ_without_the_longitudinal_shift_in_cm⁻¹": 317, "highest_vibration_at_Γ_with_the_longitudinal_shift_in_cm⁻¹": 459}, "structure": {"cell": {"a": 5.469}, "sites": [["Ca", "4a", 0, 0, 0], ["F", "8c", 0.25, 0.25, 0.25]], "relaxed_in": "PBE+D3", "starting_structure": "a measured one from the Crystallography Open Database"}, "notes_on_the_results": {"notes": ["Electronic permittivity ε∞, with the ions held: 2.28. Well below the gap and above the vibrations, the mean gives a refractive index of 1.510.", "Born charges in e, as means over directions: Ca +2.37, F −1.18.", "Static permittivity, with the ions free and the cell held: 8.14. The ions' part comes from the vibration at 243 cm⁻¹, whose kinetic energy is 51% F and 49% Ca.", "Optical vibrations at Γ, without the longitudinal shift, in cm⁻¹: 243* (×3), 317 (×3). Those marked * are infrared-active. The lowest one's kinetic energy is 51% F and 49% Ca, and the highest one's 100% F. With the field that a long polar wave brings, the highest frequency in any direction is 459 cm⁻¹, and that vibration's kinetic energy is 51% F and 49% Ca."]}, "run_times": {"this_calculation": ["Our DFT code, PBE+D3 DFPT Γ-point phonons, permittivity and Born charges with their ground state (3 atoms, 6×6×6 k-mesh): 4 s on 4 vCPUs (Intel Xeon)."]}}